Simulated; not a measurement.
{"material": "amorphous Ho₀.₇Ta₀.₃O₁.₈ on 4H-SiC", "family": "amorphous insulators on GaN and silicon carbide", "design": {"channel": "4H-SiC", "host": "Ho", "guest": "Ta", "share": 0.3, "nitrogen": 0}, "what": "one periodic stack of amorphous Ho₀.₇Ta₀.₃O₁.₈ and 4H-SiC(0001), with two interfaces", "formula": "Ho21Ta9C120H24O66Si120", "method": "Quenched from the melt with the learned potential PET-MAD, and partly relaxed in r²SCAN (our DFT code) with the channel's inner planes held. The barriers use this stack's line-up, HSE06 edges for the channel, and dielectric-dependent PBE0 edges for the vibrating glass. The channel is two mirrored halves, whose backs are capped with hydrogen and face each other across a gap.", "check_against_measurements": {"summary": "Barriers for holes were compared with 18 photoemission values from three groups, mostly of simple oxides on GaN. A change of insulator within one group's values was 0.63 eV off, against 1.03 eV for predicting no change, but among the metal oxides alone it was hardly better than predicting no change. Barriers for electrons failed the same check (1.6 eV off, no better than no change), and oxynitrides, the interface's own dipole and the other properties are unchecked.", "properties": {"barrier for holes": {"bar": "missed, with an error in a change of 0.63 eV, where 0.5 was allowed and predicting no change gives 1.03", "least_change_taken_as_resolved": "0.65 eV"}}, "failed": {"barrier for electrons": "an error in a change of 1.63 eV, against a bar of 0.50 and 1.60 for predicting no change"}}, "known_limit": "Against 12 measured cases on GaN and SiC, ten of this method's conduction edges were within about 0.8 eV, as often high as low. MgO's was about 3 eV too low, and that of an oxide of Al and Ti 1.5 eV too high. So a change in the barrier for electrons between insulators was no better than predicting none. Where our DFT code holds a lanthanide's 4f shell in the core, it uses pslibrary's PAW files with an added f projector. That projector was set by agreement with VASP, so a repeat in VASP isn't wholly independent.", "caveats": ["The learned potential treated Ho as Y. DFT has Ho with its 4f shell in the core, so the edges leave out any 4f levels.", "By our own rule, a cell is partly crystallised if its cations' strongest Bragg peak is over half a perfect crystal's. Glassy ones have 0.15 to 0.4 of it, and some lie between.", "The hybrid's gaps of these glasses can miss those of real films by about 2 eV either way. Silica's is 9.9 eV against a measured 8.9 (Afanas'ev and Stesmans, 2000), and MgO's barriers on GaN are 2.3 eV for holes and 0.1 for electrons, against a measured 1.2 and 2.8 (Supardan and colleagues, 2019)."], "quench_ps": 13.8, "partly_crystallised": false, "strongest_bragg_peak_of_the_cations": 0.292, "barriers_ev": {"electrons": 0.474, "holes": 2.439}, "r2scan_gap_at_one_k_point_ev": 2.5, "largest_force_left_ev_angstrom": 0.063, "structure_from_learned_potential": {"lattice_angstrom": [[9.228, 5.328, 0.0], [-9.228, 5.328, 0.0], [0.0, 0.0, 44.12]], "sites_fractional": [["Si", 0.9973, 0.4969, 0.6214], ["Si", 0.1594, 0.8292, 0.6201], ["Si", 0.0032, 0.0042, 0.6214], ["Si", 0.1652, 0.3345, 0.622], ["Si", 0.3342, 0.6691, 0.6205], ["Si", 0.3313, 0.1705, 0.6224], ["Si", 0.4975, 0.5026, 0.6213], ["Si", 0.6639, 0.8341, 0.6211], ["Si", 0.4998, 0.0076, 0.6212], ["Si", 0.6642, 0.3321, 0.6224], ["Si", 0.8324, 0.6667, 0.6207], ["Si", 0.832, 0.1648, 0.6212], ["C", 0.1648, 0.6648, 0.6071], ["C", 0.3286, 0.0005, 0.6079], ["C", 0.1677, 0.17, 0.607], ["C", 0.3321, 0.5019, 0.6069], ["C", 0.4993, 0.838, 0.6072], ["C", 0.4992, 0.3353, 0.6079], ["C", 0.6655, 0.6673, 0.6073], ["C", 0.8325, 0.9985, 0.6071], ["C", 0.6665, 0.1689, 0.6068], ["C", 0.8314, 0.4989, 0.6075], ["C", 0.9974, 0.8338, 0.6065], ["C", 0.9988, 0.3331, 0.6072], ["Si", 0.1662, 0.6659, 0.564], ["Si", 0.3322, 0.0003, 0.5644], ["Si", 0.167, 0.1673, 0.5643], ["Si", 0.3329, 0.5001, 0.5641], ["Si", 0.5001, 0.8346, 0.5642], ["Si", 0.4998, 0.3337, 0.5646], ["Si", 0.6665, 0.6667, 0.5642], ["Si", 0.8331, 0.9996, 0.5643], ["Si", 0.6668, 0.1672, 0.5642], ["Si", 0.8326, 0.4992, 0.5643], ["Si", 0.9995, 0.8336, 0.5639], ["Si", 0.9999, 0.3333, 0.5643], ["C", 0.1667, 0.5, 0.5499], ["C", 0.3333, 0.8333, 0.5499], ["C", 0.1667, 1.0, 0.5499], ["C", 0.3333, 0.3333, 0.5499], ["C", 0.5, 0.6667, 0.5499], ["C", 0.5, 0.1667, 0.5499], ["C", 0.6667, 0.5, 0.5499], ["C", 0.8333, 0.8333, 0.5499], ["C", 0.6667, 1.0, 0.5499], ["C", 0.8333, 0.3333, 0.5499], ["C", 0.0, 0.6667, 0.5499], ["C", 0.0, 0.1667, 0.5499], ["Si", 0.1667, 0.5, 0.507], ["Si", 0.3333, 0.8333, 0.507], ["Si", 0.1667, 1.0, 0.507], ["Si", 0.3333, 0.3333, 0.507], ["Si", 0.5, 0.6667, 0.507], ["Si", 0.5, 0.1667, 0.507], ["Si", 0.6667, 0.5, 0.507], ["Si", 0.8333, 0.8333, 0.507], ["Si", 0.6667, 1.0, 0.507], ["Si", 0.8333, 0.3333, 0.507], ["Si", 0.0, 0.6667, 0.507], ["Si", 0.0, 0.1667, 0.507], ["C", 0.1667, 0.6667, 0.4927], ["C", 0.3333, 0.0, 0.4927], ["C", 0.1667, 0.1667, 0.4927], ["C", 0.3333, 0.5, 0.4927], ["C", 0.5, 0.8333, 0.4927], ["C", 0.5, 0.3333, 0.4927], ["C", 0.6667, 0.6667, 0.4927], ["C", 0.8333, 0.0, 0.4927], ["C", 0.6667, 0.1667, 0.4927], ["C", 0.8333, 0.5, 0.4927], ["C", 0.0, 0.8333, 0.4927], ["C", 0.0, 0.3333, 0.4927], ["Si", 0.1667, 0.6667, 0.4499], ["Si", 0.3333, 0.0, 0.4499], ["Si", 0.1667, 0.1667, 0.4499], ["Si", 0.3333, 0.5, 0.4499], ["Si", 0.5, 0.8333, 0.4499], ["Si", 0.5, 0.3333, 0.4499], ["Si", 0.6667, 0.6667, 0.4499], ["Si", 0.8333, 0.0, 0.4499], ["Si", 0.6667, 0.1667, 0.4499], ["Si", 0.8333, 0.5, 0.4499], ["Si", 0.0, 0.8333, 0.4499], ["Si", 0.0, 0.3333, 0.4499], ["C", 1.0, 0.5, 0.4358], ["C", 0.1667, 0.8333, 0.4358], ["C", 0.0, 0.0, 0.4358], ["C", 0.1667, 0.3333, 0.4358], ["C", 0.3333, 0.6667, 0.4358], ["C", 0.3333, 0.1667, 0.4358], ["C", 0.5, 0.5, 0.4358], ["C", 0.6667, 0.8333, 0.4358], ["C", 0.5, 1.0, 0.4358], ["C", 0.6667, 0.3333, 0.4358], ["C", 0.8333, 0.6667, 0.4358], ["C", 0.8333, 0.1667, 0.4358], ["Si", 1.0, 0.5, 0.3929], ["Si", 0.1667, 0.8333, 0.3929], ["Si", 0.0, 0.0, 0.3929], ["Si", 0.1667, 0.3333, 0.3929], ["Si", 0.3333, 0.6667, 0.3929], ["Si", 0.3333, 0.1667, 0.3929], ["Si", 0.5, 0.5, 0.3929], ["Si", 0.6667, 0.8333, 0.3929], ["Si", 0.5, 1.0, 0.3929], ["Si", 0.6667, 0.3333, 0.3929], ["Si", 0.8333, 0.6667, 0.3929], ["Si", 0.8333, 0.1667, 0.3929], ["C", 0.1667, 0.6667, 0.3786], ["C", 0.3333, 0.0, 0.3786], ["C", 0.1667, 0.1667, 0.3786], ["C", 0.3333, 0.5, 0.3786], ["C", 0.5, 0.8333, 0.3786], ["C", 0.5, 0.3333, 0.3786], ["C", 0.6667, 0.6667, 0.3786], ["C", 0.8333, 0.0, 0.3786], ["C", 0.6667, 0.1667, 0.3786], ["C", 0.8333, 0.5, 0.3786], ["C", 0.0, 0.8333, 0.3786], ["C", 0.0, 0.3333, 0.3786], ["H", 0.1667, 0.6667, 0.3543], ["H", 0.3333, 0.0, 0.3543], ["H", 0.1667, 0.1667, 0.3543], ["H", 0.3333, 0.5, 0.3543], ["H", 0.5, 0.8333, 0.3543], ["H", 0.5, 0.3333, 0.3543], ["H", 0.6667, 0.6667, 0.3543], ["H", 0.8333, 0.0, 0.3543], ["H", 0.6667, 0.1667, 0.3543], ["H", 0.8333, 0.5, 0.3543], ["H", 0.0, 0.8333, 0.3543], ["H", 0.0, 0.3333, 0.3543], ["Si", 0.9996, 0.5032, 0.0007], ["Si", 0.1652, 0.8341, 0.9994], ["Si", 0.9963, 0.9996, 0.002], ["Si", 0.1662, 0.3406, 0.9987], ["Si", 0.3352, 0.6688, 0.9999], ["Si", 0.3251, 0.1634, 0.9987], ["Si", 0.4981, 0.4993, 0.9987], ["Si", 0.6664, 0.8361, 0.9986], ["Si", 0.498, 0.0022, 0.9987], ["Si", 0.6614, 0.3305, 0.9995], ["Si", 0.8317, 0.6635, 0.9985], ["Si", 0.8318, 0.1681, 0.0009], ["C", 0.1678, 0.6684, 0.014], ["C", 0.3312, 0.0008, 0.0137], ["C", 0.1631, 0.1702, 0.0137], ["C", 0.3337, 0.5018, 0.0139], ["C", 0.5005, 0.8353, 0.0133], ["C", 0.4944, 0.3314, 0.0133], ["C", 0.6655, 0.6676, 0.0126], ["C", 0.8299, 1.0, 0.0147], ["C", 0.6647, 0.1663, 0.0142], ["C", 0.8312, 0.4989, 0.014], ["C", 0.9974, 0.8317, 0.0141], ["C", 0.9993, 0.3359, 0.0139], ["Si", 0.1671, 0.6672, 0.057], ["Si", 0.3331, 0.0004, 0.0566], ["Si", 0.1665, 0.1679, 0.0568], ["Si", 0.3336, 0.5001, 0.0568], ["Si", 0.5003, 0.8337, 0.0566], ["Si", 0.4987, 0.3328, 0.0565], ["Si", 0.6664, 0.6669, 0.0563], ["Si", 0.8321, 0.9995, 0.0573], ["Si", 0.6661, 0.1666, 0.0569], ["Si", 0.833, 0.5, 0.0568], ["Si", 0.9994, 0.8326, 0.0569], ["Si", 0.0001, 0.3338, 0.057], ["C", 0.1667, 0.5, 0.0712], ["C", 0.3333, 0.8333, 0.0712], ["C", 0.1667, 1.0, 0.0712], ["C", 0.3333, 0.3333, 0.0712], ["C", 0.5, 0.6667, 0.0712], ["C", 0.5, 0.1667, 0.0712], ["C", 0.6667, 0.5, 0.0712], ["C", 0.8333, 0.8333, 0.0712], ["C", 0.6667, 1.0, 0.0712], ["C", 0.8333, 0.3333, 0.0712], ["C", 0.0, 0.6667, 0.0712], ["C", 0.0, 0.1667, 0.0712], ["Si", 0.1667, 0.5, 0.1141], ["Si", 0.3333, 0.8333, 0.1141], ["Si", 0.1667, 1.0, 0.1141], ["Si", 0.3333, 0.3333, 0.1141], ["Si", 0.5, 0.6667, 0.1141], ["Si", 0.5, 0.1667, 0.1141], ["Si", 0.6667, 0.5, 0.1141], ["Si", 0.8333, 0.8333, 0.1141], ["Si", 0.6667, 1.0, 0.1141], ["Si", 0.8333, 0.3333, 0.1141], ["Si", 0.0, 0.6667, 0.1141], ["Si", 0.0, 0.1667, 0.1141], ["C", 0.1667, 0.6667, 0.1284], ["C", 0.3333, 0.0, 0.1284], ["C", 0.1667, 0.1667, 0.1284], ["C", 0.3333, 0.5, 0.1284], ["C", 0.5, 0.8333, 0.1284], ["C", 0.5, 0.3333, 0.1284], ["C", 0.6667, 0.6667, 0.1284], ["C", 0.8333, 0.0, 0.1284], ["C", 0.6667, 0.1667, 0.1284], ["C", 0.8333, 0.5, 0.1284], ["C", 0.0, 0.8333, 0.1284], ["C", 0.0, 0.3333, 0.1284], ["Si", 0.1667, 0.6667, 0.1712], ["Si", 0.3333, 0.0, 0.1712], ["Si", 0.1667, 0.1667, 0.1712], ["Si", 0.3333, 0.5, 0.1712], ["Si", 0.5, 0.8333, 0.1712], ["Si", 0.5, 0.3333, 0.1712], ["Si", 0.6667, 0.6667, 0.1712], ["Si", 0.8333, 0.0, 0.1712], ["Si", 0.6667, 0.1667, 0.1712], ["Si", 0.8333, 0.5, 0.1712], ["Si", 0.0, 0.8333, 0.1712], ["Si", 0.0, 0.3333, 0.1712], ["C", 1.0, 0.5, 0.1854], ["C", 0.1667, 0.8333, 0.1854], ["C", 0.0, 0.0, 0.1854], ["C", 0.1667, 0.3333, 0.1854], ["C", 0.3333, 0.6667, 0.1854], ["C", 0.3333, 0.1667, 0.1854], ["C", 0.5, 0.5, 0.1854], ["C", 0.6667, 0.8333, 0.1854], ["C", 0.5, 1.0, 0.1854], ["C", 0.6667, 0.3333, 0.1854], ["C", 0.8333, 0.6667, 0.1854], ["C", 0.8333, 0.1667, 0.1854], ["Si", 1.0, 0.5, 0.2283], ["Si", 0.1667, 0.8333, 0.2283], ["Si", 0.0, 0.0, 0.2283], ["Si", 0.1667, 0.3333, 0.2283], ["Si", 0.3333, 0.6667, 0.2283], ["Si", 0.3333, 0.1667, 0.2283], ["Si", 0.5, 0.5, 0.2283], ["Si", 0.6667, 0.8333, 0.2283], ["Si", 0.5, 1.0, 0.2283], ["Si", 0.6667, 0.3333, 0.2283], ["Si", 0.8333, 0.6667, 0.2283], ["Si", 0.8333, 0.1667, 0.2283], ["C", 0.1667, 0.6667, 0.2426], ["C", 0.3333, 0.0, 0.2426], ["C", 0.1667, 0.1667, 0.2426], ["C", 0.3333, 0.5, 0.2426], ["C", 0.5, 0.8333, 0.2426], ["C", 0.5, 0.3333, 0.2426], ["C", 0.6667, 0.6667, 0.2426], ["C", 0.8333, 0.0, 0.2426], ["C", 0.6667, 0.1667, 0.2426], ["C", 0.8333, 0.5, 0.2426], ["C", 0.0, 0.8333, 0.2426], ["C", 0.0, 0.3333, 0.2426], ["H", 0.1667, 0.6667, 0.2668], ["H", 0.3333, 0.0, 0.2668], ["H", 0.1667, 0.1667, 0.2668], ["H", 0.3333, 0.5, 0.2668], ["H", 0.5, 0.8333, 0.2668], ["H", 0.5, 0.3333, 0.2668], ["H", 0.6667, 0.6667, 0.2668], ["H", 0.8333, 0.0, 0.2668], ["H", 0.6667, 0.1667, 0.2668], ["H", 0.8333, 0.5, 0.2668], ["H", 0.0, 0.8333, 0.2668], ["H", 0.0, 0.3333, 0.2668], ["Ho", 0.8091, 0.4341, 0.9297], ["O", 0.5445, 0.7291, 0.893], ["O", 0.6064, 0.5094, 0.7758], ["O", 0.7147, 0.0152, 0.9077], ["Ta", 0.4836, 0.6525, 0.6874], ["O", 0.6556, 0.3243, 0.9633], ["Ho", 0.7752, 0.1122, 0.8094], ["O", 0.4923, 0.3483, 0.7122], ["O", 0.8407, 0.1612, 0.9636], ["Ho", 0.7596, 0.8948, 0.8669], ["O", 0.5199, 0.5686, 0.8367], ["O", 0.3418, 0.1853, 0.6601], ["O", 0.3189, 0.6613, 0.8485], ["O", 0.8132, 0.7416, 0.835], ["O", 0.4811, 0.2656, 0.8427], ["O", 0.2274, 0.3604, 0.8466], ["Ta", 0.4574, 0.155, 0.877], ["Ho", 0.2287, 0.2739, 0.6981], ["O", 0.4887, 0.4572, 0.894], ["Ho", 0.7155, 0.5656, 0.7339], ["O", 0.4952, 0.4978, 0.9611], ["O", 0.8849, 0.1216, 0.8515], ["O", 0.7759, 0.4431, 0.82], ["O", 0.6262, 0.1684, 0.7144], ["Ho", 0.4021, 0.8552, 0.8178], ["O", 0.6494, 0.702, 0.7114], ["O", 0.3325, 0.0352, 0.7119], ["O", 0.889, 0.7343, 0.7685], ["Ho", 0.0393, 0.2931, 0.8788], ["Ta", 0.166, 0.543, 0.9332], ["O", 0.8505, 0.4872, 0.7104], ["O", 0.7752, 0.9579, 0.7733], ["O", 0.3364, 0.6686, 0.9621], ["O", 0.9942, 0.4303, 0.9073], ["O", 0.6283, 0.8888, 0.8282], ["O", 0.988, 0.4984, 0.6593], ["Ho", 0.6728, 0.6551, 0.9289], ["Ho", 0.6527, 0.7298, 0.7965], ["O", 0.8312, 0.1589, 0.6575], ["Ho", 0.5588, 0.2983, 0.7954], ["O", 0.6359, 0.2745, 0.8942], ["Ho", 0.3303, 0.8585, 0.6855], ["Ta", 0.4017, 0.5676, 0.8684], ["O", 0.8001, 0.0443, 0.7167], ["O", 0.8251, 0.6479, 0.9616], ["O", 0.2527, 0.4648, 0.9038], ["Ta", 0.2176, 0.3143, 0.8043], ["O", 0.9844, 0.9953, 0.9648], ["Ho", 0.2797, 0.6312, 0.7481], ["Ho", 0.669, 0.4949, 0.8597], ["O", 0.1385, 0.8004, 0.6575], ["Ta", 0.4969, 0.2022, 0.6907], ["O", 0.1769, 0.3702, 0.9614], ["Ho", 0.9416, 0.6668, 0.8085], ["Ho", 0.1076, 0.8768, 0.7461], ["Ho", 0.3284, 0.3269, 0.9305], ["O", 0.6749, 0.8478, 0.9599], ["Ho", 0.8532, 0.2819, 0.6961], ["O", 0.0275, 0.1801, 0.7924], ["O", 0.296, 0.1517, 0.9618], ["O", 0.3494, 0.6821, 0.6582], ["O", 0.1684, 0.3366, 0.6585], ["O", 0.6529, 0.3196, 0.6599], ["O", 0.6511, 0.8199, 0.6585], ["O", 0.0153, 0.01, 0.6579], ["O", 0.9392, 0.7743, 0.7101], ["O", 0.0675, 0.0622, 0.7329], ["Ho", 0.4771, 0.861, 0.927], ["O", 0.4565, 0.7972, 0.7139], ["O", 0.3393, 0.5116, 0.7127], ["O", 0.4359, 0.9812, 0.8642], ["O", 0.0376, 0.1581, 0.9151], ["O", 0.7898, 0.583, 0.8999], ["O", 0.8663, 0.8746, 0.9121], ["O", 0.8436, 0.6674, 0.6581], ["O", 0.4935, 0.0268, 0.6581], ["Ta", 0.9431, 0.1355, 0.7492], ["O", 0.5544, 0.0797, 0.7926], ["O", 0.1745, 0.7817, 0.7875], ["O", 0.462, 0.776, 0.7757], ["O", 0.049, 0.3, 0.7226], ["O", 0.242, 0.7154, 0.9132], ["O", 0.4957, 0.9977, 0.9621], ["O", 0.2514, 0.4706, 0.7817], ["O", 0.0109, 0.5116, 0.9629], ["Ho", 0.6028, 0.9886, 0.7472], ["O", 0.491, 0.5196, 0.6586], ["O", 0.3251, 0.237, 0.79], ["Ta", 0.8569, 0.0328, 0.9351], ["Ta", 0.9792, 0.6469, 0.6862], ["O", 0.2945, 0.1188, 0.9009], ["O", 0.8261, 0.2184, 0.7626], ["Ho", 0.1154, 0.9537, 0.932], ["Ho", 0.8449, 0.8999, 0.6891], ["O", 0.1592, 0.8347, 0.9627], ["O", 0.1442, 0.7079, 0.7164]]}, "structure_after_r2scan": {"lattice_angstrom": [[9.228, 5.328, 0.0], [-9.228, 5.328, 0.0], [0.0, 0.0, 44.12]], "sites_fractional": [["Si", 0.9974, 0.4951, 0.621], ["Si", 0.1599, 0.8279, 0.6203], ["Si", 0.0029, 0.0022, 0.6215], ["Si", 0.165, 0.3327, 0.6221], ["Si", 0.3345, 0.667, 0.6207], ["Si", 0.3316, 0.1687, 0.6228], ["Si", 0.4973, 0.5006, 0.6215], ["Si", 0.6643, 0.8325, 0.6214], ["Si", 0.5002, 0.0058, 0.6212], ["Si", 0.6645, 0.3305, 0.6222], ["Si", 0.8327, 0.6652, 0.6208], ["Si", 0.8317, 0.1635, 0.6215], ["C", 0.1654, 0.6635, 0.6072], ["C", 0.3289, 0.9991, 0.6081], ["C", 0.1678, 0.1683, 0.6072], ["C", 0.3321, 0.5001, 0.607], ["C", 0.4996, 0.8364, 0.6075], ["C", 0.4992, 0.334, 0.6082], ["C", 0.6655, 0.6656, 0.6075], ["C", 0.8325, 0.9974, 0.6074], ["C", 0.6666, 0.1674, 0.6068], ["C", 0.8313, 0.4976, 0.6075], ["C", 0.9978, 0.8324, 0.6066], ["C", 0.9986, 0.3314, 0.6072], ["Si", 0.1665, 0.6656, 0.5641], ["Si", 0.3321, 0.0, 0.5645], ["Si", 0.1671, 0.167, 0.5644], ["Si", 0.3329, 0.4997, 0.5642], ["Si", 0.5003, 0.8343, 0.5643], ["Si", 0.4997, 0.3334, 0.5647], ["Si", 0.6666, 0.6664, 0.5643], ["Si", 0.833, 0.9993, 0.5644], ["Si", 0.6668, 0.1669, 0.5642], ["Si", 0.8325, 0.4989, 0.5643], ["Si", 0.9995, 0.8334, 0.564], ["Si", 0.9998, 0.3329, 0.5643], ["C", 0.1667, 0.5, 0.5499], ["C", 0.3333, 0.8333, 0.5499], ["C", 0.1667, 1.0, 0.5499], ["C", 0.3333, 0.3333, 0.5499], ["C", 0.5, 0.6667, 0.5499], ["C", 0.5, 0.1667, 0.5499], ["C", 0.6667, 0.5, 0.5499], ["C", 0.8333, 0.8333, 0.5499], ["C", 0.6667, 1.0, 0.5499], ["C", 0.8333, 0.3333, 0.5499], ["C", 0.0, 0.6667, 0.5499], ["C", 0.0, 0.1667, 0.5499], ["Si", 0.1667, 0.5, 0.507], ["Si", 0.3333, 0.8333, 0.507], ["Si", 0.1667, 1.0, 0.507], ["Si", 0.3333, 0.3333, 0.507], ["Si", 0.5, 0.6667, 0.507], ["Si", 0.5, 0.1667, 0.507], ["Si", 0.6667, 0.5, 0.507], ["Si", 0.8333, 0.8333, 0.507], ["Si", 0.6667, 1.0, 0.507], ["Si", 0.8333, 0.3333, 0.507], ["Si", 0.0, 0.6667, 0.507], ["Si", 0.0, 0.1667, 0.507], ["C", 0.1667, 0.6667, 0.4927], ["C", 0.3333, 0.0, 0.4927], ["C", 0.1667, 0.1667, 0.4927], ["C", 0.3333, 0.5, 0.4927], ["C", 0.5, 0.8333, 0.4927], ["C", 0.5, 0.3333, 0.4927], ["C", 0.6667, 0.6667, 0.4927], ["C", 0.8333, 0.0, 0.4927], ["C", 0.6667, 0.1667, 0.4927], ["C", 0.8333, 0.5, 0.4927], ["C", 0.0, 0.8333, 0.4927], ["C", 0.0, 0.3333, 0.4927], ["Si", 0.1667, 0.6667, 0.4499], ["Si", 0.3333, 0.0, 0.4499], ["Si", 0.1667, 0.1667, 0.4499], ["Si", 0.3333, 0.5, 0.4499], ["Si", 0.5, 0.8333, 0.4499], ["Si", 0.5, 0.3333, 0.4499], ["Si", 0.6667, 0.6667, 0.4499], ["Si", 0.8333, 0.0, 0.4499], ["Si", 0.6667, 0.1667, 0.4499], ["Si", 0.8333, 0.5, 0.4499], ["Si", 0.0, 0.8333, 0.4499], ["Si", 0.0, 0.3333, 0.4499], ["C", 1.0, 0.5, 0.4358], ["C", 0.1667, 0.8333, 0.4358], ["C", 0.0, 0.0, 0.4358], ["C", 0.1667, 0.3333, 0.4358], ["C", 0.3333, 0.6667, 0.4358], ["C", 0.3333, 0.1667, 0.4358], ["C", 0.5, 0.5, 0.4358], ["C", 0.6667, 0.8333, 0.4358], ["C", 0.5, 1.0, 0.4358], ["C", 0.6667, 0.3333, 0.4358], ["C", 0.8333, 0.6667, 0.4358], ["C", 0.8333, 0.1667, 0.4358], ["Si", 1.0, 0.5, 0.3929], ["Si", 0.1667, 0.8333, 0.3929], ["Si", 0.0, 0.0, 0.3929], ["Si", 0.1667, 0.3333, 0.3929], ["Si", 0.3333, 0.6667, 0.3929], ["Si", 0.3333, 0.1667, 0.3929], ["Si", 0.5, 0.5, 0.3929], ["Si", 0.6667, 0.8333, 0.3929], ["Si", 0.5, 1.0, 0.3929], ["Si", 0.6667, 0.3333, 0.3929], ["Si", 0.8333, 0.6667, 0.3929], ["Si", 0.8333, 0.1667, 0.3929], ["C", 0.1667, 0.6667, 0.3786], ["C", 0.3333, 0.0, 0.3786], ["C", 0.1667, 0.1667, 0.3786], ["C", 0.3333, 0.5, 0.3786], ["C", 0.5, 0.8333, 0.3786], ["C", 0.5, 0.3333, 0.3786], ["C", 0.6667, 0.6667, 0.3786], ["C", 0.8333, 0.0, 0.3786], ["C", 0.6667, 0.1667, 0.3786], ["C", 0.8333, 0.5, 0.3786], ["C", 0.0, 0.8333, 0.3786], ["C", 0.0, 0.3333, 0.3786], ["H", 0.1667, 0.6667, 0.3543], ["H", 0.3333, 0.0, 0.3543], ["H", 0.1667, 0.1667, 0.3543], ["H", 0.3333, 0.5, 0.3543], ["H", 0.5, 0.8333, 0.3543], ["H", 0.5, 0.3333, 0.3543], ["H", 0.6667, 0.6667, 0.3543], ["H", 0.8333, 0.0, 0.3543], ["H", 0.6667, 0.1667, 0.3543], ["H", 0.8333, 0.5, 0.3543], ["H", 0.0, 0.8333, 0.3543], ["H", 0.0, 0.3333, 0.3543], ["Si", 0.0032, 0.5028, 0.0005], ["Si", 0.1677, 0.8338, 0.9994], ["Si", 0.9991, 0.9987, 0.0023], ["Si", 0.17, 0.3397, 0.9988], ["Si", 0.3375, 0.6676, 0.0007], ["Si", 0.3281, 0.163, 0.9992], ["Si", 0.5016, 0.4998, 0.9988], ["Si", 0.6691, 0.8348, 0.9989], ["Si", 0.5004, 0.0012, 0.9986], ["Si", 0.6651, 0.331, 0.999], ["Si", 0.8352, 0.6634, 0.9989], ["Si", 0.8349, 0.1673, 0.0006], ["C", 0.1699, 0.6681, 0.014], ["C", 0.334, 0.0006, 0.0137], ["C", 0.1656, 0.1695, 0.0139], ["C", 0.3366, 0.5011, 0.0142], ["C", 0.503, 0.8348, 0.0134], ["C", 0.4978, 0.3315, 0.0131], ["C", 0.6684, 0.6673, 0.0128], ["C", 0.8324, 0.9995, 0.0146], ["C", 0.6674, 0.1662, 0.0137], ["C", 0.8343, 0.4983, 0.0139], ["C", 0.0001, 0.8316, 0.0144], ["C", 0.002, 0.3351, 0.0136], ["Si", 0.1672, 0.6671, 0.0569], ["Si", 0.3336, 0.0003, 0.0566], ["Si", 0.1668, 0.1678, 0.0569], ["Si", 0.334, 0.4998, 0.0569], ["Si", 0.5008, 0.8336, 0.0567], ["Si", 0.4993, 0.3327, 0.0564], ["Si", 0.6668, 0.6668, 0.0564], ["Si", 0.8324, 0.9993, 0.0573], ["Si", 0.6665, 0.1665, 0.0566], ["Si", 0.8335, 0.4996, 0.0567], ["Si", 0.9998, 0.8324, 0.057], ["Si", 0.0004, 0.3336, 0.0569], ["C", 0.1667, 0.5, 0.0712], ["C", 0.3333, 0.8333, 0.0712], ["C", 0.1667, 1.0, 0.0712], ["C", 0.3333, 0.3333, 0.0712], ["C", 0.5, 0.6667, 0.0712], ["C", 0.5, 0.1667, 0.0712], ["C", 0.6667, 0.5, 0.0712], ["C", 0.8333, 0.8333, 0.0712], ["C", 0.6667, 1.0, 0.0712], ["C", 0.8333, 0.3333, 0.0712], ["C", 0.0, 0.6667, 0.0712], ["C", 0.0, 0.1667, 0.0712], ["Si", 0.1667, 0.5, 0.1141], ["Si", 0.3333, 0.8333, 0.1141], ["Si", 0.1667, 1.0, 0.1141], ["Si", 0.3333, 0.3333, 0.1141], ["Si", 0.5, 0.6667, 0.1141], ["Si", 0.5, 0.1667, 0.1141], ["Si", 0.6667, 0.5, 0.1141], ["Si", 0.8333, 0.8333, 0.1141], ["Si", 0.6667, 1.0, 0.1141], ["Si", 0.8333, 0.3333, 0.1141], ["Si", 0.0, 0.6667, 0.1141], ["Si", 0.0, 0.1667, 0.1141], ["C", 0.1667, 0.6667, 0.1284], ["C", 0.3333, 0.0, 0.1284], ["C", 0.1667, 0.1667, 0.1284], ["C", 0.3333, 0.5, 0.1284], ["C", 0.5, 0.8333, 0.1284], ["C", 0.5, 0.3333, 0.1284], ["C", 0.6667, 0.6667, 0.1284], ["C", 0.8333, 0.0, 0.1284], ["C", 0.6667, 0.1667, 0.1284], ["C", 0.8333, 0.5, 0.1284], ["C", 0.0, 0.8333, 0.1284], ["C", 0.0, 0.3333, 0.1284], ["Si", 0.1667, 0.6667, 0.1712], ["Si", 0.3333, 0.0, 0.1712], ["Si", 0.1667, 0.1667, 0.1712], ["Si", 0.3333, 0.5, 0.1712], ["Si", 0.5, 0.8333, 0.1712], ["Si", 0.5, 0.3333, 0.1712], ["Si", 0.6667, 0.6667, 0.1712], ["Si", 0.8333, 0.0, 0.1712], ["Si", 0.6667, 0.1667, 0.1712], ["Si", 0.8333, 0.5, 0.1712], ["Si", 0.0, 0.8333, 0.1712], ["Si", 0.0, 0.3333, 0.1712], ["C", 1.0, 0.5, 0.1854], ["C", 0.1667, 0.8333, 0.1854], ["C", 0.0, 0.0, 0.1854], ["C", 0.1667, 0.3333, 0.1854], ["C", 0.3333, 0.6667, 0.1854], ["C", 0.3333, 0.1667, 0.1854], ["C", 0.5, 0.5, 0.1854], ["C", 0.6667, 0.8333, 0.1854], ["C", 0.5, 1.0, 0.1854], ["C", 0.6667, 0.3333, 0.1854], ["C", 0.8333, 0.6667, 0.1854], ["C", 0.8333, 0.1667, 0.1854], ["Si", 1.0, 0.5, 0.2283], ["Si", 0.1667, 0.8333, 0.2283], ["Si", 0.0, 0.0, 0.2283], ["Si", 0.1667, 0.3333, 0.2283], ["Si", 0.3333, 0.6667, 0.2283], ["Si", 0.3333, 0.1667, 0.2283], ["Si", 0.5, 0.5, 0.2283], ["Si", 0.6667, 0.8333, 0.2283], ["Si", 0.5, 1.0, 0.2283], ["Si", 0.6667, 0.3333, 0.2283], ["Si", 0.8333, 0.6667, 0.2283], ["Si", 0.8333, 0.1667, 0.2283], ["C", 0.1667, 0.6667, 0.2426], ["C", 0.3333, 0.0, 0.2426], ["C", 0.1667, 0.1667, 0.2426], ["C", 0.3333, 0.5, 0.2426], ["C", 0.5, 0.8333, 0.2426], ["C", 0.5, 0.3333, 0.2426], ["C", 0.6667, 0.6667, 0.2426], ["C", 0.8333, 0.0, 0.2426], ["C", 0.6667, 0.1667, 0.2426], ["C", 0.8333, 0.5, 0.2426], ["C", 0.0, 0.8333, 0.2426], ["C", 0.0, 0.3333, 0.2426], ["H", 0.1667, 0.6667, 0.2668], ["H", 0.3333, 0.0, 0.2668], ["H", 0.1667, 0.1667, 0.2668], ["H", 0.3333, 0.5, 0.2668], ["H", 0.5, 0.8333, 0.2668], ["H", 0.5, 0.3333, 0.2668], ["H", 0.6667, 0.6667, 0.2668], ["H", 0.8333, 0.0, 0.2668], ["H", 0.6667, 0.1667, 0.2668], ["H", 0.8333, 0.5, 0.2668], ["H", 0.0, 0.8333, 0.2668], ["H", 0.0, 0.3333, 0.2668], ["Ho", 0.8208, 0.4301, 0.9293], ["O", 0.5608, 0.7248, 0.8935], ["O", 0.6237, 0.5054, 0.7763], ["O", 0.7219, 0.0074, 0.9075], ["Ta", 0.4843, 0.6493, 0.6878], ["O", 0.6627, 0.3289, 0.9626], ["Ho", 0.7967, 0.1084, 0.8092], ["O", 0.5022, 0.3444, 0.7124], ["O", 0.8458, 0.159, 0.9632], ["Ho", 0.7751, 0.8916, 0.8678], ["O", 0.5429, 0.5725, 0.8373], ["O", 0.3433, 0.1825, 0.6607], ["O", 0.3429, 0.6635, 0.8488], ["O", 0.8317, 0.7362, 0.8346], ["O", 0.5022, 0.2741, 0.8427], ["O", 0.2435, 0.3615, 0.8462], ["Ta", 0.4756, 0.1614, 0.877], ["Ho", 0.2383, 0.277, 0.6969], ["O", 0.5053, 0.4529, 0.894], ["Ho", 0.7153, 0.556, 0.7328], ["O", 0.5026, 0.5002, 0.9611], ["O", 0.9026, 0.1151, 0.8519], ["O", 0.7911, 0.4414, 0.8199], ["O", 0.6349, 0.1631, 0.714], ["Ho", 0.4355, 0.8581, 0.8194], ["O", 0.6498, 0.6953, 0.712], ["O", 0.3401, 0.029, 0.7119], ["O", 0.894, 0.7321, 0.7689], ["Ho", 0.0569, 0.2893, 0.8789], ["Ta", 0.1753, 0.5352, 0.9336], ["O", 0.8553, 0.482, 0.7107], ["O", 0.792, 0.9555, 0.7738], ["O", 0.3417, 0.665, 0.9629], ["O", 0.0053, 0.4215, 0.9074], ["O", 0.6498, 0.8872, 0.8283], ["O", 0.9881, 0.4946, 0.6591], ["Ho", 0.6866, 0.6523, 0.9292], ["Ho", 0.6789, 0.7285, 0.7962], ["O", 0.8297, 0.1572, 0.6578], ["Ho", 0.5771, 0.2958, 0.7962], ["O", 0.6558, 0.2761, 0.8938], ["Ho", 0.3333, 0.8533, 0.6854], ["Ta", 0.4194, 0.5642, 0.8687], ["O", 0.8093, 0.0366, 0.7171], ["O", 0.8318, 0.6479, 0.9622], ["O", 0.2674, 0.46, 0.904], ["Ta", 0.2374, 0.3189, 0.8037], ["O", 0.9889, 0.9923, 0.965], ["Ho", 0.2903, 0.6437, 0.7508], ["Ho", 0.6899, 0.4985, 0.8594], ["O", 0.141, 0.799, 0.6578], ["Ta", 0.5032, 0.1959, 0.6906], ["O", 0.1856, 0.3686, 0.9612], ["Ho", 0.9539, 0.6591, 0.8066], ["Ho", 0.1107, 0.8671, 0.7443], ["Ho", 0.3453, 0.3294, 0.9311], ["O", 0.6784, 0.8444, 0.9599], ["Ho", 0.8617, 0.2782, 0.6965], ["O", 0.0466, 0.1857, 0.7917], ["O", 0.2993, 0.1514, 0.9622], ["O", 0.3503, 0.6791, 0.6586], ["O", 0.1673, 0.3341, 0.6586], ["O", 0.6539, 0.317, 0.6598], ["O", 0.6528, 0.8171, 0.659], ["O", 0.0133, 0.0053, 0.6581], ["O", 0.9371, 0.766, 0.7105], ["O", 0.0821, 0.0591, 0.7335], ["Ho", 0.4887, 0.8503, 0.9294], ["O", 0.4599, 0.7968, 0.7147], ["O", 0.3418, 0.5097, 0.7131], ["O", 0.4528, 0.9897, 0.8625], ["O", 0.0477, 0.1541, 0.9152], ["O", 0.8045, 0.5817, 0.9004], ["O", 0.8758, 0.8714, 0.9127], ["O", 0.8441, 0.6662, 0.6584], ["O", 0.4935, 0.0236, 0.6582], ["Ta", 0.9573, 0.1311, 0.7486], ["O", 0.5771, 0.0784, 0.7935], ["O", 0.1789, 0.757, 0.7815], ["O", 0.4822, 0.7799, 0.7762], ["O", 0.0559, 0.2921, 0.7215], ["O", 0.258, 0.708, 0.9134], ["O", 0.4991, 0.9938, 0.9619], ["O", 0.2719, 0.4761, 0.7815], ["O", 0.0185, 0.5097, 0.9625], ["Ho", 0.6184, 0.9882, 0.7476], ["O", 0.4896, 0.5149, 0.6591], ["O", 0.3459, 0.2407, 0.7909], ["Ta", 0.8651, 0.031, 0.9351], ["Ta", 0.9809, 0.642, 0.6856], ["O", 0.3136, 0.1246, 0.9014], ["O", 0.8383, 0.2128, 0.7624], ["Ho", 0.1302, 0.9638, 0.9329], ["Ho", 0.8447, 0.8895, 0.6887], ["O", 0.1627, 0.8356, 0.9627], ["O", 0.1461, 0.7046, 0.715]]}, "definitions": "The barrier for holes is the channel's valence edge less the insulator's, and that for electrons is the insulator's conduction edge less the channel's. By our own rule, the glass's valence edge passes over one filled level for every 20 anions, which in oxides usually puts it 0.2 to 0.7 eV under the highest, and with nitrogen can put it further. Its conduction edge passes over up to as many empty levels that are spread over fewer than ten atoms.", "run_times": ["r²SCAN and HSE06 on the channel's crystal in our DFT code (8 atoms): 8 s on 16 vCPUs (Intel Xeon).", "melt, quench and vibrations of the glass with PET-MAD, 6 runs (95 atoms): 1,827 to 1,907 s each on 4 vCPUs (AMD EPYC).", "r²SCAN relaxation of the glass in our DFT code, 6 runs (95 atoms): 103 to 598 s each on 16 vCPUs (AMD EPYC).", "levels of the glass in our DFT code, once with HSE06 and twice with dielectric-dependent PBE0, 6 runs (95 atoms): 207 to 459 s each on 16 vCPUs (AMD EPYC, Intel Xeon).", "melt and quench of the insulator on the channel with PET-MAD, 10 runs (264 atoms): 748 to 2,140 s each on 16 vCPUs (AMD EPYC, Intel Xeon).", "r²SCAN relaxation of the stack in our DFT code, 10 runs (360 atoms): 237 to 390 s each on 16 vCPUs (AMD EPYC, Intel Xeon)."]}